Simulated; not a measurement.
{"fragment": "CH3CH(CH3)NCHCNC(CH3)CH3", "formula": "C8H14N2", "face": "CoSi₂(110)", "about": "Part of a network of reactions for the thermal atomic layer deposition of CoSi2 on itself. The slab was cut from the crystal at rev-vdW-DF2's lattice (a = 5.349 Å), and is 7.6 Å thick, with its lowest 60% of atoms held and Co and Si outermost. In rev-vdW-DF2 its surface energy is 16% above that of the lowest face that was tried, (111), at chemical potentials midway between those of the film's equilibria with its two neighbouring solids. In rev-vdW-DF2's tests of this slab with Cl, CO and an adatom, a finer k-mesh than the energies' moved an energy of adsorption by up to 0.03 eV (1.8%), a wider cell (where the site was the same) by 0.02 eV (1.3%), and more held layers by 0.03 eV (1.8%), where the percentages are of those energies' mean size.", "method": "Plane-wave PAW DFT. rev-vdW-DF2 made the structures and vibrations, from starts that learned potentials proposed, and r²SCAN+rVV10, optB88-vdW and RPBE are single points on those structures. optB88-vdW is close kin to rev-vdW-DF2, so their agreement shows little, and RPBE has no dispersion, so it binds large fragments too weakly. A star marks what is adsorbed. Each fragment is alone in its cell on a clean face, where a film that grows is crowded and rough. Energies are electronic, with no zero-point energy unless they say so. The slab is Co40Si80, with its lowest 72 atoms held, in a cell of 1.62 nm² by 25 Å, with a dipole correction. Its k-mesh is 2×2 shifted for structures and 2×2 shifted for energies, which are extrapolated from a Gaussian smearing of 0.2 eV. Each energy had a search for lower electronic states. rev-vdW-DF2's also tested for a magnet, and the other methods have spin only where it found one. Free molecules and solids were relaxed in rev-vdW-DF2 too, in cells and meshes of their own, and each method has one cutoff for them and the slab. Atoms count as bonded within 1.22 times the sum of their covalent radii plus 0.1 Å, and hollows of different stacking aren't told apart. Wavenumbers are with the slab held still, so by the reduced mass the stretch of a bond to one of its atoms is too low, by up to about half where that atom is much the lighter.", "search": "The learned potential PET-MAD relaxed 112 starts, which were made by docking it at random sites. It then tried 96 changes to the lowest. Another learned potential relaxed 144 more starts. DFT relaxed 4 of the proposed structures.", "known_errors": ["Against 9 binding energies of H, O and small molecules on Ru, Rh and Ir, derived from measurements, the mean absolute error was 0.33 eV (29% of the mean size) in rev-vdW-DF2, 0.49 (43%) in r²SCAN+rVV10, 0.33 (29%) in optB88-vdW and 0.29 (25%) in RPBE. In rev-vdW-DF2, all of them were too strong. RPBE's error is mostly that of NH₃ and two alkanes, which it binds too weakly or not at all. In rev-vdW-DF2, 7 differences between them of over 0.2 eV (0.61 on average) were 25% off, and 100% had the right sign. So rev-vdW-DF2 missed our pass mark (0.2 eV and 25%, with differences under 50% off and 85% right in sign). Trends between faces are barely tested. No measured case had a halogen, a precursor or a large ligand, or was on Mo or a compound.", "A random 75 early fragments were searched again, about three times as hard and from another seed. In rev-vdW-DF2 that found a state over 0.1 eV lower (3% of a mean formation energy) in 6 of them, by at most 0.8 eV. The larger ones among them had had about 50 to 65 starts on PET-MAD, where later ones have 112."], "first_starts_that_became_something_else_on_PET-MAD": {"cyclo[C(CH3)2N(CH(CH3)2)CHCN]*": 1}, "formation_energy_eV": {"reaction": "8 CH4(g) + 2 NH3(g) → CH3CH(CH3)NCHCNC(CH3)CH3* + 12 H2(g)", "rev-vdW-DF2": 6.34, "r²SCAN+rVV10": 7.12, "optB88-vdW": 6.19, "RPBE": 9.86, "range": "3.67 eV, 50% of their mean size (0.93 eV without RPBE)", "signs": "agree"}, "in_rev-vdW-DF2": {"bonded": "C to 1 Si; N to 1 Si (×2); C to 1 Co and 1 Si", "bonds_to_the_slab_Å": {"C5–Si(s)": [2.02], "N10–Si(s)": [1.81], "C11–Co(s)": [1.93], "C11–Si(s)": [2.38], "N14–Si(s)": [1.87]}, "own_bonds_Å": {"C1–C5": 1.53, "C5–C6": 1.52, "C5–N10": 1.47, "N10–C11": 1.35, "C11–C12": 1.42, "C12–N14": 1.32, "N14–C15": 1.48, "C15–C17": 1.53, "C15–C21": 1.53}, "bader_charge_e": -1.69, "bader_charges_e": {"C1": 0.02, "C5": -0.18, "C6": 0.01, "N10": -1.41, "C11": 0.25, "C12": 0.52, "N14": -1.39, "C15": 0.33, "C17": 0.02, "C21": 0.02}, "work_function_eV": {"clean": 5.1, "with_it": 4.23}, "d_band_centre_of_the_bonded_atoms_when_clean_eV": -1.15, "largest_move_of_a_slab_atom_Å": 0.33, "poses_and_their_eV_above_it_on_the_structures_mesh": [["C to 1 Si; N to 1 Si (×2); C to 1 Co and 1 Si", 0.0], ["N to 1 Si; C to 1 Co and 1 Si; N to 2 Si", 0.08], ["N to 1 Si; C to 1 Si; N to 1 Co and 1 Si", 0.12], ["N to 1 Co; C to 1 Si; N to 1 Co and 1 Si", 0.15]], "structure_Å": "C1 0.00 0.00 2.45; H2 0.45 -0.24 3.43; H3 0.10 -0.89 1.81; H4 -1.07 0.20 2.59; C5 0.69 1.22 1.84; C6 0.58 2.40 2.80; H7 1.01 2.16 3.78; H8 -0.48 2.64 2.95; H9 1.06 3.31 2.40; N10 2.05 0.83 1.45; C11 3.22 1.51 1.43; C12 3.50 2.59 2.31; H13 3.20 2.59 3.36; N14 4.15 3.63 1.81; C15 4.57 4.76 2.67; H16 4.83 5.57 1.97; C17 3.45 5.25 3.57; H18 3.77 6.19 4.06; H19 2.54 5.47 2.99; H20 3.20 4.53 4.37; C21 5.84 4.38 3.44; H22 6.20 5.24 4.01; H23 6.63 4.05 2.76; H24 5.63 3.56 4.15; Si(s) -0.07 1.72 0.04; Si(s) 2.31 -0.05 -0.12; Co(s) 4.43 1.01 0.02; Si(s) 4.63 3.33 0.02"}, "run_times": ["a search for a fragment's poses with the learned potential PET-MAD (144 atoms): 1,529 s on 16 vCPUs (AMD EPYC).", "relaxations with a learned potential, and not DFT (144 atoms): 40 s on one shared H100.", "rev-vdW-DF2 relaxation of a slab, 5 runs (120 to 144 atoms): 55 to 966 s each on 16 vCPUs (AMD EPYC, Intel Xeon).", "rev-vdW-DF2 single point on a slab, with a search for lower electronic states, 4 runs (120 to 144 atoms): 35 to 1,191 s each on 16 vCPUs (AMD EPYC, Intel Xeon).", "r²SCAN+rVV10 single point on a slab, with a search for lower electronic states, 2 runs (120 to 144 atoms): 326 to 339 s each on 16 vCPUs (Intel Xeon).", "optB88-vdW single point on a slab, with a search for lower electronic states, 2 runs (120 to 144 atoms): 44 to 52 s each on 16 vCPUs (AMD EPYC).", "RPBE single point on a slab, with a search for lower electronic states, 2 runs (120 to 144 atoms): 42 to 92 s each on 16 vCPUs (AMD EPYC, Intel Xeon).", "rev-vdW-DF2 force constants of an adsorbate by finite differences in the DFT code, 4 runs (144 atoms): 1,498 to 2,737 s each on 16 vCPUs (AMD EPYC, Intel Xeon)."]}